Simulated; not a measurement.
{"formula": "Sn2TeS3", "space_group": "C2/m", "property": "point defect", "of": {"defect": "Sn vacancy", "site": ["Sn", "4i", 0.2509, 0, 0.4963]}, "method": {"name": "r²SCAN+rVV10 supercell at one k-point, searched from several starting structures in PBEsol, corrected for its size, and set against HSE06's band edges", "program": "VASP 6.6.1, with our DFT code for the band edges and the permittivity, and pydefect 0.10.1 for the correction"}, "notes": ["Charges from +4 to −4 were calculated, in a supercell of 48 atoms whose images lie 11.8 Å apart. There, at one mean-value k-point, away from Γ, VASP relaxed 80 defect structures with PBEsol, and then, with r²SCAN+rVV10, the best at each charge that the defect held. A relaxation stops, often at its first step in the second functional, once it is predicted to gain under 4 meV more in the first or 8 meV in the second, and that gain is counted. One that runs out of steps may have up to 50 meV left. The size correction (after Kumagai and Oba) uses a static permittivity of 8 to 20 by axis. Of two sites it is on the one that is lowest at a charge of −4, by 0.49 eV in PBEsol. Its other charges were started only there, and on another site its levels may differ.", "The remaining notes are on the crystal's structure and ground state.", "Without spin–orbit coupling, a narrow gap in r²SCAN+rVV10 of a compound of Sb, Te, Hg or Tl can be too wide as well as too narrow."], "caution": "Some of these results are doubtful; see the notes after them.", "structure": {"cell": {"a": 12.514, "b": 7.539, "c": 9.026, "beta": 133.59}, "sites": [["Sn", "4g", 0, 0.2456, 0], ["Sn", "4i", 0.2509, 0, 0.4963], ["Te", "4i", 0.4339, 0, 0.1658], ["S", "4i", 0.0287, 0, 0.8306], ["S", "8j", 0.2196, 0.2469, 0.6673]], "relaxed_in": "r²SCAN+rVV10", "starting_structure": "a calculated one from the Open Quantum Materials Database"}, "values": {"host_band_gap_eV": 1.06, "stable_charges": [2, 1, 0], "transition_levels": [{"charges": "+2/+1", "above_valence_band_eV": 0.6, "below_conduction_band_eV": 0.46}, {"charges": "+1/0", "above_valence_band_eV": 0.95, "below_conduction_band_eV": 0.1}], "formation_energy_with_fermi_level_at_valence_band_top_eV": {"+4": 1.36, "+3": 1.27, "+2": 0.49, "+1": 1.09, "0": 2.04, "-1": 3.36, "-2": 4.25}, "formation_energy_with_fermi_level_in_mid_gap_eV": 1.55, "growth_for_these_energies": {"favours_the_defect": "most", "chemical_potentials_from_elements_at_0_K_eV": {"Sn": -0.59}, "in_equilibrium_with": ["the phases into which the crystal would decompose, in its place", "elemental Te", "solid Sn₃Te₄ from Alexandria"]}, "unpaired_electrons": {"+2": 0, "+1": 1, "0": 0}, "capture_of_a_carrier": {"charge_before": 1, "captures": "hole", "zero_phonon_line_eV": 0.6, "relaxation_energy_eV": 0.59, "mean_phonon_energy_meV": 16, "huang_rhys_factor": 38.1, "classical_barrier_to_nonradiative_capture_eV": 0.0, "emission_peak_if_radiative_eV": null, "emission_width_at_300_K_eV": null}}, "ground_state": {"method": "r²SCAN+rVV10", "program": "our DFT code", "energy_above_hull_meV_per_atom": 40, "magnetic_order": "none"}, "notes_on_the_results": {"notes": ["Aligned by the mean electrostatic potential, HSE06's valence-band top lies 0.23 eV below r²SCAN+rVV10's, and its conduction-band bottom 0.15 eV above r²SCAN+rVV10's, whose gap is 0.67 eV with the supercell's settings. These values leave out spin–orbit coupling, which hardly changes the ground state's gap. Unless it is said below, a deep level stays put while those edges move, so its depth changes by that edge's shift.", "No negative state was found to be stable in the gap (though the crossing (0/−2) lies only 0.05 eV inside the conduction band).", "At a charge of 0, one Te atom nearby moves 1.9 Å, and then has 2 S at 2.41 Å. At a charge of +1, with one unpaired electron and 75% of the atoms' spin on one Te and one S, one Te atom nearby moves 2.6 Å, into the empty site, and then has 5 S at 2.56 to 2.96 Å. At a charge of +2, one Te atom nearby moves 2.8 Å, into the empty site, and then has 5 S at 2.42 to 2.80 Å.", "These energies put the crystal 40 meV per atom above its competing phases of other formulas, so it is taken as level with them, which narrows the chemical potentials' range or fixes them.", "At a charge of +1 the defect can capture a hole from the valence-band top, which frees 0.60 eV. The atoms then move, by 4.8 amu^½ Å in mass-weighted distance, and give 0.59 eV to phonons, so the emission peaks at 0.01 eV. Of that relaxation, 0.04 eV is the correction for the cell's size, mostly for the ions' polarisation beyond it. The motion and its forces are only those within the cell. By the forces that set off that motion, the phonons' mean energy is 16 meV, and so the Huang–Rhys factor is 38. That makes the band 0.23 eV wide at half its height in the cold, and 0.42 eV at 300 K. The two states' parabolas cross 0.00 eV up, which is the classical barrier to capture without light. Any error in HSE06's gap passes into these energies. Stiff modes rule the phonons' mean energy, so the Huang–Rhys factor is a lower bound. By these energies so much of what the capture frees goes to phonons that it would hardly give light, so its peak and width are only for information. In our tests in GaN, this method's emission peaks were 0.15 to 0.9 eV too low.", "At a charge of +4 at least one starting structure didn't settle, or rearranged the whole cell, and is left out. At a charge of −2 or above, the vacancy's holes can bond the anions around it in many ways. So further starting structures brought those anions together, or moved one towards the empty site. The most promising new structures, if any, were also relaxed in r²SCAN+rVV10, and count where it finds them clearly lower. A still lower one isn't ruled out.", "With the Fermi level at the valence-band top, the formation energy is 8.18 eV at a charge of −4. By these runs that charge is never stable, and in a larger cell the defect may not keep it.", "At a charge of +3, −1 and −2, where it isn't stable, the last carriers may be the band's own, which only so small a cell holds near the defect. At a charge of +1 and +2 it has in effect become Te on Sn's site beside a vacancy of Te. No barrier to that change was calculated, so a plain vacancy may persist, with other levels. Only the nearest neighbours are listed, so longer bonds may be left out.", "The remaining notes are on the crystal's structure and ground state.", "The crystal's relaxation moved far from the starting structure.", "The crystal's relaxation began in space group P-1 with 12 atoms in the primitive cell, and ended within 0.03 Å of the higher symmetry of space group C2/m."], "on_the_method": {"known_error": "This sort of defect wasn't checked systematically, but donors' levels deeper than 0.1 eV were 0.4 eV from measured ones on average, and anion vacancies' 0.6 eV; formation energies were 0.5 eV off for Schottky and Frenkel pairs, nearly all in halides, and a like calculation of neutral oxygen vacancies was 0.8 eV off."}}, "run_times": {"this_property": ["Our DFT code, r²SCAN single point (12 atoms, 36 k-points): 10 s on 4 vCPUs (AMD EPYC).", "Our DFT code, r²SCAN single point (12 atoms, 5×5×5 k-mesh): 8 s on 16 vCPUs (AMD EPYC).", "Our DFT code, r²SCAN single point with band energies, 2 runs (12 atoms, 80 k-points): 12 s (bands at 53 k-points) and 18 s (bands at 247 k-points) on 16 vCPUs (AMD EPYC).", "Our DFT code, r²SCAN single point with band energies (12 atoms, 4×4×4 k-mesh, bands at 4 k-points): 14 s on 4 vCPUs (AMD EPYC).", "Our DFT code, HSE06 single point with band energies (12 atoms, 4×4×4 k-mesh, bands at 4 k-points): 2.6 min on 32 vCPUs (Intel Xeon).", "Our DFT code, r²SCAN DFPT Γ-point phonons, permittivity and Born charges with their ground state (12 atoms, 80 k-points, further k-points of its own for the field's response): 73 s on 16 vCPUs (AMD EPYC).", "pydefect, finite-size charge corrections, 78 runs: 1 to 4 s each on 4 vCPUs, summing to 2.8 min.", "Its runs, timed or not, include those on the perfect crystal, and any on an element, but not those behind its hull of competing phases."]}}